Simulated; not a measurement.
{"kind": "a ferroelectric domain wall's energy and its barrier to moving", "material": "HfO₂", "phase": "the polar orthorhombic phase (Pca2₁), with its long axis a, its polar and spacer layers of oxygen stacked along b, and its polar axis c. Its non-polar parent is taken as the cubic fluorite", "condition": "a bulk crystal strained across its polar axis, by 0% along a and +1.5% along b, with c relaxed, as in a film", "wall": "180° wall on (010), with the tetragonal pattern reversed and the polar layers in register, which is locally Pbca", "domains": "B is A under the operation (a,b,−c) about a cation's site of the cubic fluorite. The tetragonal pattern is the oxygen columns' alternating shift along a.", "route": "As the wall moves, the threefold oxygens pass through the cations' plane, into the next tetrahedron along c. A layer that is half switched shears towards the monoclinic phase, and isn't counted as a form of this wall.", "method": "Plane-wave PAW DFT at 0 K, with no applied field and no zero-point energy, in our DFT code, whose builds are named with the runs below. The main method is r²SCAN+rVV10, on whose forces the structures were relaxed. The periodic cell has 132 sites and two walls, and is 56 Å long. Its first two vectors are the single domain's, and its third was free, under that domain's own stress, so that the energies are enthalpies. The two domains were joined at a plane and relaxed, from 1 start. The learned potential PET-MAD then relaxed 15 shaken or shifted copies of one wall, and found no other low form that passed our tests, which bar a sheared one. The step is a climbing elastic band of 9 images, on which one wall moves by 5.09 Å to its next like place, everywhere at once. PET-MAD relaxed 4 starting paths, and DFT 2 of them, with steps that the potential proposed. The barrier counts from the wall's own form, and a band can pass a monoclinic layer that lies lower than its images show. For those starts and steps, a rough term for long-range electric fields was added to the potential. All that was done again in r²SCAN and PBEsol, each from its own relaxed crystal. The values in LDA and HSE06 are single points on the main method's structures, stretched to each one's own lattice, which tend to agree better than separate relaxations would. Our DFT code's energies are on a 4×4×1 k-mesh through Γ, where the relaxations had it shifted, at a cutoff of 540 eV (510 in HSE06). Its search for lower electronic states was on for each of those points, which were closed shells, without spin. A real wall moves far more easily, by small nuclei and with the help of heat.", "numerical_checks": "In a few early wurtzites and PbTiO₃, VASP's wall energies and barriers on the same structures lay within 3% of these. In 19 walls a search three times as wide changed no energy by over 0.1%, and lowered no barrier by over 3.4 mJ/m² (7%). In short cells of 17 wurtzites and PbTiO₃ the RPA's wall energies lay 3 to 14% over r²SCAN's, and its barriers within 9%. In AgI, CuI and CuBr its energies were 25 to 290% higher, and its barriers up to 41%. In nine fluorites its energies lay within 3%, but for the Pbca wall's, which were about 10 mJ/m² (35 to 71%) lower, and its barriers were up to 54% higher. In longer cells GaN's values moved by under 1%, and the energy and barrier of PbTiO₃'s 90° wall by 1.5 and 11%.", "series": ["The 180° wall on (010), with the tetragonal pattern reversed and the polar layers in register, which is locally Pbca, moving so that the threefold oxygens pass through the cations' plane, into the next tetrahedron along c, in bulk HfO₂ that is strained across its polar axis, changing the strain along b"], "lab_check": "No measured wall energy, barrier or binding energy was found for HfO₂ or ZrO₂, so these values are unchecked. Of the first twelve 180° walls calculated in Hf₀.₅Zr₀.₅O₂, the main method's lowest is the one that is locally Pbca, which is the one that has been imaged (PMC8814215). That is a weak test, since earlier calculations agree. A preprint's line scans find more La at two of HfO₂'s walls than in the domains (arXiv:2603.15041), and our mark, set beforehand, was that La paired with a vacancy binds by over 0.05 eV at more than half of the walls. It does so at four of the six that were calculated, one of them by only 0.07 eV, and the other two give no binding, since the vacancy hops. That too is weak, as it tests only a sign, and our rule for telling a hop was settled after those runs.", "wall_energy_mJ_per_m2": {"r²SCAN+rVV10": -23.4, "r²SCAN": -12.5, "PBEsol": -17.4, "LDA": -24.8, "HSE06": -6.6}, "barrier_to_one_step_mJ_per_m2": {"r²SCAN+rVV10": 250.4, "r²SCAN": 259.9, "PBEsol": 245.1, "LDA": 257.9, "HSE06": 281.6}, "agreement": "The methods agree on the sign of the wall's energy, and span 73% of the largest value. The methods agree on the sign of the barrier, and span 13% of the largest value.", "frame": "The wall lies in the xy plane, with the domain A above it and B below, and a step moves it upwards, so that B grows. From the non-polar parent, A's cations are shifted against its anions towards +x, and B's towards −x, and at a 90° wall both towards +z as well. A row is a line of atoms along x.", "in_r²SCAN+rVV10": {"single_domain": {"lattice_Å": {"a": 5.231, "b": 5.093, "c": 5.019}, "tensile_stress_GPa": {"a": 1.7, "b": 5.7, "c": 0.0}, "change_of_polarisation_as_the_wall_passes_by_Berry_phases_µC_per_cm2": 136.8}, "expansion_across_the_wall_pm": -3, "offset_of_A's_cation_lattice_from_B's_along_x_and_y_pm": [-9, 0], "rows_across_the_wall": {"columns": "element, height above the wall (Å), shift along x (Å) from the middle of its four cations in the cubic parent", "rows": ["O -7.6 0.562", "O -7.6 0.564", "O -5.1 0.003", "O -5.1 0.002", "O -2.5 0.587", "O -2.5 0.597", "O 0.0 0.014", "O 0.0 -0.014", "O 2.5 -0.597", "O 2.5 -0.587", "O 5.1 -0.002", "O 5.1 -0.003", "O 7.6 -0.564", "O 7.6 -0.562"]}, "bonds_and_charges": {"about": "An ion's neighbours are the counter-ions within 1.27 times the mean of its three shortest bonds.", "in_a_domain": {"O": {"least_and_most_Bader_charge": [-1.37, -1.36]}, "Hf": {"ions_by_number_of_neighbours": {"7": 4}, "shortest_mean_longest_bond_Å": [2.041, 2.15, 2.24], "least_and_most_Bader_charge": [2.74, 2.74]}}, "within_2.9_Å_of_the_wall": {"O": {"least_and_most_Bader_charge": [-1.37, -1.36]}, "Hf": {"ions_by_number_of_neighbours": {"7": 4}, "shortest_mean_longest_bond_Å": [2.043, 2.148, 2.216], "least_and_most_Bader_charge": [2.74, 2.74]}}, "the_same_at_the_top_of_the_step": {"Hf": {"ions_by_number_of_neighbours": {"6": 2, "7": 4}, "shortest_mean_longest_bond_Å": [2.017, 2.139, 2.225], "least_and_most_Bader_charge": [2.72, 2.74]}, "O": {"least_and_most_Bader_charge": [-1.38, -1.36]}}}, "step": {"wall's_area_in_the_cell_Å2": 26.3, "images'_energies_meV": [0, 10, 31, 211, 409, 37, 410, 222, 39, 9, 0], "share_of_the_step's_dipole_by_formal_charges": [0.0, 0.01, 0.01, 0.11, 0.27, 0.5, 0.73, 0.88, 0.98, 0.99, 1.0], "furthest_move": "O, by 1.23 Å", "order": "The cell's 2 moving rows go partly out of step."}}, "in_r²SCAN": {"lattice_Å": {"a": 5.246, "b": 5.105, "c": 5.034}, "tensile_stress_GPa": {"a": 1.6, "b": 5.6, "c": 0.0}, "change_of_polarisation_as_the_wall_passes_by_Berry_phases_µC_per_cm2": 139.5}, "in_PBEsol": {"lattice_Å": {"a": 5.228, "b": 5.093, "c": 5.017}, "tensile_stress_GPa": {"a": 1.6, "b": 5.4, "c": 0.0}, "change_of_polarisation_as_the_wall_passes_by_Berry_phases_µC_per_cm2": 136.3}, "band_edges": {"about": "On the k-mesh, with the potentials lined up in the middles of the domains.", "r²SCAN+rVV10": {"gap_of_a_single_domain_eV": 4.964, "gap_of_the_cell_with_walls_eV": 4.858, "shifts_of_its_valence_and_conduction_edges_eV": [0.0, -0.11]}, "HSE06": {"gap_of_a_single_domain_eV": 6.095, "gap_of_the_cell_with_walls_eV": 5.989, "shifts_of_its_valence_and_conduction_edges_eV": [0.0, -0.11]}}, "structure_in_r²SCAN+rVV10": {"about": "The atoms within 5.5 Å of the plane where the domains were joined, in Å.", "cell": [[5.019, 0.0, 0.0], [0.0, 5.231, 0.0], [0.0, 0.0, 55.969]], "atoms": ["O 1.302 1.391 -4.886", "O 3.811 1.225 -4.885", "O 1.301 4.009 -5.281", "O 3.810 3.839 -5.281", "Hf 0.046 2.785 -3.896", "Hf 2.555 -0.169 -3.896", "O -0.634 1.943 -2.156", "O 1.875 0.673 -2.156", "O -0.624 4.557 -2.920", "O 1.885 3.290 -2.920", "Hf 0.021 0.176 -1.178", "Hf 2.530 2.440 -1.178", "O 1.271 1.363 0.214", "O 3.780 1.253 0.215", "O 1.243 3.869 -0.218", "O 3.752 3.979 -0.218", "Hf -0.016 2.792 1.175", "Hf 2.493 -0.176 1.175", "O 0.629 1.941 2.917", "O 3.138 0.675 2.917", "O 0.639 4.559 2.152", "O 3.148 3.289 2.152", "Hf -0.041 0.170 3.893", "Hf 2.468 2.446 3.893", "O 1.213 1.223 5.278", "O 3.723 1.393 5.277", "O 1.212 3.840 4.882", "O 3.721 4.007 4.882"]}, "run_times": ["r²SCAN+rVV10 relaxation of the unit cell in our DFT code, with starts or steps proposed by the learned potential PET-MAD, and its Berry phases, 2 runs (12 atoms): 73 to 248 s each on 8 vCPUs (AMD EPYC, Intel Xeon).", "r²SCAN+rVV10 relaxations and elastic bands of a clean wall in our DFT code, with starts or steps proposed by the learned potential PET-MAD and a rough term for long-range fields (132 atoms): 11,358 s on 16 vCPUs (Intel Xeon 6975P-C).", "r²SCAN+rVV10 single points in our DFT code, with a search for lower electronic states (132 atoms): 1,252 s on 16 vCPUs (AMD EPYC).", "LDA relaxation of the unit cell in our DFT code, with starts or steps proposed by the learned potential PET-MAD, and its Berry phases, 2 runs (12 atoms): 55 to 359 s each on 8 vCPUs (AMD EPYC, Intel Xeon).", "LDA single points in our DFT code, with a search for lower electronic states (132 atoms): 337 s on 16 vCPUs (Intel Xeon).", "HSE06 relaxation of the unit cell in our DFT code, with starts or steps proposed by the learned potential PET-MAD, 2 runs (12 atoms): 63 to 114 s each on 8 vCPUs (AMD EPYC, Intel Xeon).", "HSE06 single points in our DFT code, with a search for lower electronic states (132 atoms): 8,770 s on 60 vCPUs (AMD EPYC).", "r²SCAN relaxation of the unit cell in our DFT code, with starts or steps proposed by the learned potential PET-MAD, and its Berry phases, 2 runs (12 atoms): 61 to 63 s each on 8 vCPUs (AMD EPYC).", "r²SCAN relaxations and elastic bands of a clean wall in our DFT code, with starts or steps proposed by the learned potential PET-MAD and a rough term for long-range fields (132 atoms): 9,787 s on 16 vCPUs (Intel Xeon 6975P-C).", "r²SCAN single points in our DFT code, with a search for lower electronic states (132 atoms): 2,950 s on 16 vCPUs (Intel Xeon).", "PBEsol relaxation of the unit cell in our DFT code, with starts or steps proposed by the learned potential PET-MAD, and its Berry phases, 2 runs (12 atoms): 63 to 92 s each on 8 vCPUs (AMD EPYC).", "PBEsol relaxations and elastic bands of a clean wall in our DFT code, with starts or steps proposed by the learned potential PET-MAD and a rough term for long-range fields (132 atoms): 4,257 s on 16 vCPUs (AMD EPYC 9R45).", "PBEsol single points in our DFT code, with a search for lower electronic states (132 atoms): 454 s on 16 vCPUs (AMD EPYC)."]}